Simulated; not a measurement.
{"conductor": "TiSi2 (C54)", "space_group": "Fddd", "boundary": "(113) twin boundary", "disorientation_deg": 69, "guest": "Al in place of Ti", "series": ["The resistance that guests add to the (113) twin boundary of TiSi2 (C54)", "The resistance that Al adds to conductors' grain boundaries"], "method": "Landauer transmission at zero bias between two semi-infinite perfect crystals, from plane-wave PAW DFT in our DFT code, in r²SCAN, PBEsol and LAK (the meta-GGA of Lebeda, Aschebrock and Kümmel), all on one structure. The junction's potential comes from a slab of 128 atoms, with about 15 Å or more of each crystal, k-points that span 38 Å or more, a Gaussian smearing of 0.1 eV and no search for lower electronic states. Each crystal's potential comes from a bulk run of its own. The plane waves fade out smoothly around 360 eV in r²SCAN, 330 eV in PBEsol and 570 eV in LAK. The conductance per area, G, is averaged over the electrons' energies at 300 K, with the atoms at rest, and is summed over 812 inequivalent k-points in r²SCAN, which the program refined. With G₁ and G₂ the perfect crystals' ballistic conductances, the specific resistance is 1/G − (1/G₁ + 1/G₂)/2, a formula that takes the arriving electrons' directions to be randomised. 1 fΩ m² is 10⁻¹⁵ Ω m². Those sizes and methods are of the cell with 2.79 guests per nm². The clean boundary has the same cutoffs, in its own repeat.", "structure_found_by": "The clean boundary is flat, ordered and at 0 K. 7,218 trials on interatomic potentials, ranked by the learned potential PET-MAD, proposed its forms, at the crystal's own composition. r²SCAN relaxed the best in a periodic bicrystal, whose boundaries are about 14 Å apart, and this is the lowest that ended soundly, or the simplest that ties with it. It was then set between two perfect crystals at r²SCAN's lattice, which were held at the offset of that bicrystal's grains, and r²SCAN relaxed the 20 Å between them again, in a slab with about 7 Å or more of each. At 1.4 guests per nm², a learned potential proposed the guest's sites, r²SCAN relaxed 6 of them, and the lowest sound one was taken. Each denser cell starts from that site in a smaller repeat, with no new search, so it needn't be the lowest form at its coverage, and whether it would form wasn't calculated. Every cell was relaxed as a bicrystal with guests at one of its two boundaries, whose grains could part and slide, and then between perfect crystals as the clean one was. The guests are an ordered array, and not a random one. The dilute guest had no moment over 0.1 μB, so no cell has spin.", "tests": "On 15 ordered grain boundaries in 11 conductors, 25 Å of each crystal in the slab changed the resistance by at most 0.5%. Relaxing a region about 10 Å thicker around each of those boundaries changed its resistance by at most 2%. As a second code, SIESTA with TBtrans repeated 200 of our smaller ordered boundaries in PBEsol, on the same structures and by the same formula. Of those, 95 had a guest, and 183 were drawn at random. It gave no result on 2 more. Our DFT code's whole resistance differed from SIESTA's by a median 1.3%, and by at most 20%. In seven null tests, in which the guest was the host's own atom in a shaken supercell, the resistance came within 1.5% of the clean boundary's, and our margin for a real change is twice that. Without the refined run, what the guests add in the main method moved by a median 0.2% of the clean boundary's resistance, and by at most 3%, in 51 cells of 19 cases. A null test at copper's coherent twin was then 3.6% off, so without that run the margin is 7% at a boundary that reflects under a tenth.", "lab_check": "We found no usable measurement of what a known amount of an impurity adds to a boundary's resistance. On elemental metals' clean boundaries this method missed its lab check, as in earlier studies, since real polycrystals resisted up to several times as much.", "the_dilute_site": {"about": "In r²SCAN, PBEsol and RPBE, on r²SCAN's structures, scaled to each method's lattice, at a fixed length and at 0 K. A negative energy favours the boundary over the guest's lowest such site in the bulk. In 20 tests, twice the area moved such an energy by about 0.04 eV on average (3 to 6% of the mean size), and by 0.2 eV at most. The lab check above isn't of these energies.", "sort": "in place of Ti", "distance_from_the_boundary's_plane_A": 1.35, "segregation_energy_eV": {"r²SCAN": -1.39, "PBEsol": -1.33, "RPBE": -1.26}}, "by_coverage": [{"guests_per_nm2": 1.4, "guests'_spacing_along_their_rows_and_between_those_A": [8.3, 8.6], "doubts": ["Some of these results are doubtful; see the notes after them."], "results": {"r²SCAN": {"specific_resistance_fOhm_m2": 1.92, "conductance_per_fOhm_m2": 0.2793, "perfect_crystal's_ballistic_conductance_per_fOhm_m2": 0.601, "percent_of_channels_reflected": 53.5, "program's_estimate_of_the_k_sum's_error_in_the_conductance_percent": 0.7}, "PBEsol": {"specific_resistance_fOhm_m2": 1.91, "conductance_per_fOhm_m2": 0.2799, "perfect_crystal's_ballistic_conductance_per_fOhm_m2": 0.6, "percent_of_channels_reflected": 53.4, "program's_estimate_of_the_k_sum's_error_in_the_conductance_percent": 0.7}, "LAK": {"specific_resistance_fOhm_m2": 1.89, "conductance_per_fOhm_m2": 0.282, "perfect_crystal's_ballistic_conductance_per_fOhm_m2": 0.604, "percent_of_channels_reflected": 53.3, "program's_estimate_of_the_k_sum's_error_in_the_conductance_percent": 0.8}}, "clean_boundary's_specific_resistance_fOhm_m2": {"r²SCAN": 1.67, "PBEsol": 1.66, "LAK": 1.66}, "added_resistance_fOhm_m2": {"r²SCAN": 0.24, "PBEsol": 0.25, "LAK": 0.23}, "added_as_percent_of_the_clean": {"r²SCAN": 15, "PBEsol": 15, "LAK": 14}, "agreement": "All 3 methods with a value have it raise the resistance, by 14% to 15%.", "in_r²SCAN": {"guest's_neighbours_within_1.25_times_its_shortest_bonds_A": {"Si": [2.52, 2.55, 2.6, 2.64, 2.7, 2.76, 2.86, 2.9], "Ti": [3.11, 3.12, 3.15]}, "widening_over_the_clean_boundary_A": 0.04, "grains'_slide_from_the_start_A": 0.11, "largest_change_in_a_distance_under_3.5_A_from_the_start_A": 0.06, "guest's_Bader_charge_e": 1.73}, "notes_on_the_results": {"doubts": ["In r²SCAN and PBEsol and LAK this cell or the clean one lacks the second, refined self-consistent run, so their difference is less sure."]}}, {"guests_per_nm2": 2.79, "guests'_spacing_along_their_rows_and_between_those_A": [4.8, 7.5], "doubts": ["Some of these results are doubtful; see the notes after them."], "results": {"r²SCAN": {"specific_resistance_fOhm_m2": 2.06, "conductance_per_fOhm_m2": 0.2682, "perfect_crystal's_ballistic_conductance_per_fOhm_m2": 0.6, "percent_of_channels_reflected": 55.3, "program's_estimate_of_the_k_sum's_error_in_the_conductance_percent": 0.7}, "PBEsol": {"specific_resistance_fOhm_m2": 2.06, "conductance_per_fOhm_m2": 0.2686, "perfect_crystal's_ballistic_conductance_per_fOhm_m2": 0.6, "percent_of_channels_reflected": 55.2, "program's_estimate_of_the_k_sum's_error_in_the_conductance_percent": 0.7}, "LAK": {"specific_resistance_fOhm_m2": 2.04, "conductance_per_fOhm_m2": 0.2708, "perfect_crystal's_ballistic_conductance_per_fOhm_m2": 0.604, "percent_of_channels_reflected": 55.2, "program's_estimate_of_the_k_sum's_error_in_the_conductance_percent": 0.7}}, "clean_boundary's_specific_resistance_fOhm_m2": {"r²SCAN": 1.67, "PBEsol": 1.66, "LAK": 1.66}, "added_resistance_fOhm_m2": {"r²SCAN": 0.39, "PBEsol": 0.4, "LAK": 0.38}, "added_as_percent_of_the_clean": {"r²SCAN": 23, "PBEsol": 24, "LAK": 23}, "agreement": "All 3 methods with a value have it raise the resistance, by 23% to 24%.", "in_r²SCAN": {"guest's_neighbours_within_1.25_times_its_shortest_bonds_A": {"Si": [2.52, 2.53, 2.6, 2.63, 2.69, 2.7, 2.74, 2.93], "Ti": [3.04, 3.13]}, "widening_over_the_clean_boundary_A": 0.08, "grains'_slide_from_the_start_A": 0.3, "largest_change_in_a_distance_under_3.5_A_from_the_start_A": 0.2, "guest's_Bader_charge_e": 1.77}, "notes_on_the_results": {"doubts": ["In r²SCAN and PBEsol and LAK this cell or the clean one lacks the second, refined self-consistent run, so their difference is less sure."]}}], "the_boundary": {"about": "In r²SCAN, for the clean boundary in the periodic bicrystal. A bond joins unlike atoms within 3.47 Å. An atom is disturbed if its neighbours lie, as a root mean square, over a tenth of the shortest bond from their places in either grain.", "lattice_constants_A": [4.779, 8.228, 8.521], "energy_J_m2": 1.369, "excess_volume_A3_per_A2": 0.21, "repeat's_area_A2": 35.8, "the_boundary's_plane_is": "no mirror or glide plane", "disturbed_atoms_per_nm2": 33.5, "net_bonds_missing_per_nm2": 5.6, "shortest_distances_A": {"bicrystal": {"Si–Si": 2.27, "Si–Ti": 2.44, "Ti–Ti": 3.12}, "bulk": {"Si–Si": 2.52, "Si–Ti": 2.55, "Ti–Ti": 3.19}}}, "structure_at_2.79_guests_per_nm2": {"guest's_place_among_the_atoms_between_counted_from_0": 23, "repeat_in_the_plane_A": [[4.7576, 0.0, 0.0], [-1.1574, 7.5218, 0.0]], "lower_crystal": {"fills_the_heights_below_A": 3.998, "vectors_A": [[-4.7576, 0.0, 0.0], [1.1574, -7.5218, 0.0], [-2.3574, 3.4055, 2.3408]], "atoms_A": [["Ti", 4.759, 3.456, 8.972], ["Ti", 5.937, 2.96, 6.046], ["Si", 8.272, 1.91, 2.74], ["Si", 5.96, 3.017, 3.5], ["Si", 8.339, 1.81, 5.256], ["Si", 3.536, 4.109, 6.836]]}, "atoms_between_A": [["Ti", 3.56, 4.166, 4.29], ["Si", 1.137, 0.702, 4.496], ["Si", 1.157, 5.314, 5.071], ["Si", 3.578, 1.807, 5.245], ["Si", 3.609, 6.422, 5.834], ["Ti", 1.181, 2.964, 6.043], ["Ti", 2.364, 0.046, 6.632], ["Si", 3.534, 4.115, 6.837], ["Si", -0.044, 1.196, 7.407], ["Si", 1.219, 5.207, 7.587], ["Si", 2.417, 2.302, 8.159], ["Ti", 3.57, 6.37, 8.381], ["Ti", 0.0, 3.441, 8.987], ["Si", 2.334, 0.014, 9.181], ["Si", 2.364, 4.595, 9.77], ["Si", 0.041, 1.043, 9.944], ["Si", 0.101, 5.664, 10.392], ["Ti", 2.377, 2.239, 10.704], ["Ti", 2.384, 6.793, 11.388], ["Si", -0.031, 3.334, 11.501], ["Si", 1.156, 0.525, 12.162], ["Si", 2.468, 4.367, 12.346], ["Si", 3.648, 1.509, 12.689], ["Al", 0.063, 5.554, 12.913], ["Ti", 1.146, 2.706, 13.781], ["Si", 2.576, 6.692, 13.893], ["Si", 3.417, 1.725, 14.937], ["Si", 1.125, 5.064, 15.157], ["Si", 1.09, 0.619, 15.428], ["Ti", 3.499, 4.145, 15.633], ["Ti", 2.34, 7.017, 16.312], ["Si", 1.121, 2.885, 16.456], ["Si", -0.082, 5.884, 17.089], ["Si", 3.433, 1.843, 17.345], ["Si", 2.272, 4.725, 17.819], ["Ti", 1.08, 0.721, 18.03], ["Ti", -0.077, 3.619, 18.617], ["Si", 2.342, 7.063, 18.84], ["Si", 2.293, 2.467, 19.449], ["Si", -0.121, 5.961, 19.611], ["Si", -0.139, 1.359, 20.181], ["Ti", 2.281, 4.826, 20.378], ["Ti", 2.263, 0.207, 20.967], ["Si", -0.074, 3.67, 21.17], ["Si", 3.506, 6.578, 21.764], ["Si", 2.238, 2.564, 21.944], ["Si", 1.061, 5.468, 22.516], ["Ti", -0.119, 1.415, 22.718], ["Ti", 3.462, 4.324, 23.308], ["Si", 2.282, 0.266, 23.513], ["Si", 1.1, 3.174, 24.103], ["Si", 3.436, 6.681, 24.274]], "upper_crystal": {"fills_the_heights_above_A": 24.566, "vectors_A": [[4.7576, 0.0, 0.0], [-1.1574, 7.5218, 0.0], [2.3574, -3.4055, 2.3408]], "atoms_A": [["Ti", -1.299, 4.323, 23.308], ["Ti", -2.477, 4.819, 20.381], ["Si", -4.812, 5.868, 17.075], ["Si", -2.5, 4.761, 17.836], ["Si", -4.879, 5.968, 19.591], ["Si", -0.076, 3.67, 21.171]]}}, "run_times": ["r²SCAN relaxation between two leads, in our DFT code (88 atoms): 13 s on one H200.", "r²SCAN relaxation of a bicrystal and its third vector, in our DFT code, 2 runs (144 atoms): 223 to 273 s each on 32 vCPUs (AMD EPYC 9755).", "r²SCAN relaxation between two leads, in our DFT code, 2 runs (88 to 176 atoms): 80 to 380 s each on 32 vCPUs (AMD EPYC, AMD EPYC 9755).", "r²SCAN transmission in our DFT code (256 atoms): 211 s on one H100.", "PBEsol transmission in our DFT code (256 atoms): 217 s on one H100.", "LAK transmission in our DFT code (256 atoms): 310 s on one H100.", "r²SCAN transmission in our DFT code, 2 runs (128 atoms): 1,793 to 2,066 s each on 32 vCPUs (AMD EPYC 9755).", "PBEsol transmission in our DFT code, 2 runs (128 atoms): 906 to 1,454 s each on 32 vCPUs (AMD EPYC, AMD EPYC 9755).", "LAK transmission in our DFT code, 2 runs (128 atoms): 2,746 to 3,132 s each on 32 vCPUs (AMD EPYC 9755, Intel Xeon).", "r²SCAN relaxation of a bicrystal and its third vector, in our DFT code, 2 runs (72 atoms): 75 to 146 s each on 16 vCPUs (AMD EPYC, Intel Xeon 6975P-C)."]}